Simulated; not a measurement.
{"formula": "SbB3O6", "space_group": "C2", "property": "lattice thermal conductivity", "of": {"temperature_K": 300}, "method": {"name": "the phonons' Boltzmann equation with three-phonon, four-phonon and isotope scattering, and wave-like tunnelling between branches, on forces from r²SCAN", "program": "The DFT code, and phono3py 4.13, with our own scripts for the force constants, the four-phonon rates and the isotopes' scattering", "known_error": "In our test of r²SCAN near 300 K on 44 crystals that are bonded in three dimensions, it lay typically 13% above single crystals' measured values and 50% above polycrystals', and one in ten was off by a factor of 2. Our first tests had four-phonon rates from the quartic constants alone. With this record's method, on r²SCAN's or r²SCAN+rVV10's forces from the DFT code, 68 crystals' conductivities near 300 K lay a median of 12% above their measured values, and missed them by a factor of 1.3 on average. Most of those have no molecular ion."}, "notes": ["The crystal is taken as perfectly ordered, and any mixing of its elements on one kind of site, as in a solid solution, would usually lower the conductivity, and greatly if their masses differ widely.", "The conductivity is a mean over directions, for the perfect lattice as it is at 0 K, whether or not that survives to this temperature.", "The force constants were fitted to the forces in 142 randomly displaced supercells, with Born charges found by perturbation theory with r²SCAN.", "The strongest bonds set the cubic forces' share, which says little of a loosely held atom.", "The carriers' medians are weighted by the heat that each mode carries, and that of the free path needn't be the product of the other two. These medians follow whichever modes still carry the heat, so more scattering can raise them.", "The carriers' speed along a direction is only its part that way, and the figures that name no direction are of the mean.", "Branches are counted from the lowest at each wavevector.", "The phonons' mesh has 882 wavevectors, and a listed mode's share of the heat is that of all its equivalent wavevectors together. The modes nearest Γ also stand for the longer waves that the mesh misses, so their shares, and those of the lowest frequencies, depend on the mesh.", "Tunnelling between branches is in the conductivity, and is left out of the shares of the heat and of the medians.", "An element's sites are numbered in the order in which the structure lists them.", "Wavevectors q are in the reciprocal axes of the conventional cell.", "The values leave out spin–orbit coupling.", "The remaining notes are on the crystal's structure and ground state.", "The gap in r²SCAN is typically 20 to 30% too narrow, by our tests."], "values": {"conductivity_W_per_m_K": 6.4, "conductivity_by_axis_W_per_m_K": {"a": 11, "b": 4.7, "c": 5.2}, "principal_conductivities_W_per_m_K": [3.6, 4.7, 11], "isotopically_pure_conductivity_W_per_m_K": 6.5, "conductivity_in_100_nm_grains_W_per_m_K": 4.6, "conductivity_by_axis_within_one_100_nm_grain_W_per_m_K": {"a": 7.7, "b": 3.3, "c": 3.5}, "frequency_below_which_heat_is_carried_in_100_nm_grains_cm-1": {"50%": 81, "90%": 542}, "percent_of_heat_by_the_lowest_three_branches_in_100_nm_grains": 63, "lattice_thermal_diffusivity_mm2_per_s": 3.1, "isochoric_heat_capacity_MJ_per_m3_K": 2.11, "heat_carriers": {"median_free_path_nm": null, "median_speed_km_per_s": 3.5, "median_lifetime_ps": null, "percent_of_heat_capacity_that_carries_half_the_heat": null}, "heat_carriers_along_the_best_direction": {"median_speed_km_per_s": 3.3, "median_lifetime_ps": null, "percent_of_heat_capacity_that_carries_half_the_heat": null}, "heat_carriers_along_the_worst_direction": {"median_speed_km_per_s": 2.1, "median_lifetime_ps": null, "percent_of_heat_capacity_that_carries_half_the_heat": null}, "frequency_below_which_heat_is_carried_cm-1": {"50%": 66, "90%": 482}, "percent_of_heat_by_frequency_cm-1": {"0 to 100": 70, "100 to 200": 6, "200 to 300": 3, "300 to 400": 3, "400 to 500": 9, "500 to 600": 4, "600 to 700": 4, "over 700": 2}, "percent_of_heat_by_branch": {"1": 27, "2": 24, "3": 22, "4": 1, "5": 2, "6": 1, "7 to 30": 24}, "modes_that_carry_the_most_heat": [{"branch": 3, "at": "q = (1/7, 0, 0)", "equivalent_wavevectors": 2, "frequency_cm-1": 46, "speed_km_per_s": 7.2, "lifetime_ps": null, "percent_of_heat": null}, {"branch": 3, "at": "q = (0, 1/9, 0)", "equivalent_wavevectors": 2, "frequency_cm-1": 31, "speed_km_per_s": 4.1, "lifetime_ps": null, "percent_of_heat": null}, {"branch": 3, "at": "q = (1/7, 1/9, 0)", "equivalent_wavevectors": 4, "frequency_cm-1": 66, "speed_km_per_s": 5.8, "lifetime_ps": null, "percent_of_heat": null}, {"branch": 1, "at": "q = (0, 1/9, 1/7)", "equivalent_wavevectors": 4, "frequency_cm-1": 30, "speed_km_per_s": 3.5, "lifetime_ps": null, "percent_of_heat": null}, {"branch": 3, "at": "q = (0, 0, 1/7)", "equivalent_wavevectors": 2, "frequency_cm-1": 50, "speed_km_per_s": 7.4, "lifetime_ps": null, "percent_of_heat": null}, {"branch": 3, "at": "q = (0, 1/9, 1/7)", "equivalent_wavevectors": 4, "frequency_cm-1": 55, "speed_km_per_s": 6.6, "lifetime_ps": null, "percent_of_heat": null}, {"branch": 2, "at": "q = (1/7, 0, −1/7)", "equivalent_wavevectors": 2, "frequency_cm-1": 36, "speed_km_per_s": 4.1, "lifetime_ps": null, "percent_of_heat": null}, {"branch": 2, "at": "q = (1/7, 0, 0)", "equivalent_wavevectors": 2, "frequency_cm-1": 31, "speed_km_per_s": 4.5, "lifetime_ps": null, "percent_of_heat": null}], "heat_capacity_weighted_anharmonic_linewidth_percent_of_frequency": 1.8, "cubic_forces_at_classical_thermal_displacements_percent_of_harmonic": 12, "four_phonon_percent_of_heat_carrying_phonons_scattering": 6, "tunnelling_percent_of_conductivity": 3}, "structure": {"cell": {"a": 7.122, "b": 5.016, "c": 6.421, "beta": 105.62}, "sites": [["Sb", "2a", 0, 0, 0], ["B", "2b", 0, 0.7339, 0.5], ["B", "4c", 0.2454, 0.5781, 0.302], ["O", "4c", 0.0932, 0.9133, 0.6876], ["O", "4c", 0.1481, 0.5671, 0.4536], ["O", "4c", 0.1984, 0.7259, 0.1166]], "relaxed_in": "r²SCAN", "starting_structure": "a calculated one, made by putting other elements into a structure from the Materials Project or the Crystallography Open Database and relaxing it with the learned potential PET-OMat"}, "ground_state": {"method": "r²SCAN", "program": "dft", "energy_above_hull_meV_per_atom": 0, "magnetic_order": "none"}, "notes_on_the_results": {"notes": ["The isotopes' scattering is by Tamura's formula, with each atom's density of modes from our own sum over 33,333 wavevectors, in place of phono3py's widths.", "The four-phonon rates are our own sum of the golden rule. Beside the quartic constants, their amplitude has the cubic ones in second order, which cancel much of the quartic term where stiff bonds swing.", "Resonances, which the three-phonon rates already count, are subtracted from the four-phonon ones, and a rate that then falls below zero is set to zero.", "The direction of the lowest principal value lies 12° from the normal to a and b.", "In a piezoelectric crystal single modes' lifetimes are sensitive to the dynamical quadrupoles, which are left out. So the listed modes have no lifetimes or shares of the heat, and only the speed is given for the carriers.", "The conductivity would be 7% higher without four-phonon scattering, and 1% lower in the relaxation-time approximation.", "Our own correction for the longest sound waves, which phono3py's mesh samples poorly, gives 13% of the conductivity.", "The grains' walls are taken to scatter every phonon. The conductivity in grains includes 0.22 W/(m K) of tunnelling, which was calculated again with the walls' scattering added to the modes' widths. The values by axis within one grain include tunnelling.", "Tunnelling isn't calculated again for the mean values without four-phonon scattering and with one isotope of each element, but is held at 0.21 W/(m K).", "By the fitted force constants, the lowest optical mode at Γ is 135 cm⁻¹, with 71% of its kinetic energy on O (51% on O3 and 10% on O1) and 20% on Sb; and the lowest mode of the waves that double the cell, at q = (1/2, 1/2, 0), is 47 cm⁻¹, with 57% of its kinetic energy on Sb and 34% on O (15% on O2). A mode can be low because its atoms are heavy, so these shares needn't show which atom is held most loosely.", "A separate calculation of its harmonic spectrum, by frozen waves, found no imaginary mode at its own wavevectors."]}, "run_times": {"this_property": ["Drawing of randomly displaced supercells: 2 s on 4 vCPUs (AMD EPYC).", "r²SCAN single point, 144 runs: from 7 s (30 atoms, 9 k-points) to 20 s (50 atoms, 9 k-points) on 4 vCPUs (AMD EPYC), summing to 29 min.", "r²SCAN single point, 2 runs (50 atoms, 12 k-points): 7 to 8 s each on 16 vCPUs (AMD EPYC).", "r²SCAN DFPT permittivity and Born charges with their ground state (10 atoms, 96 k-points, further k-points of its own for the field's response): 9 s on 16 vCPUs (AMD EPYC).", "phono3py and our own script, phonon Boltzmann transport with three-phonon scattering and randomly sampled four-phonon processes, after a fit of force constants to given forces (10 atoms, 882 three-phonon q-points): 15 min on 16 vCPUs (Intel Xeon).", "Together these used 6.0 vCPU-hours."]}}